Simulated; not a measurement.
{"formula": "Si2(CN2)N2", "space_group": "Aea2", "property": "point defect", "of": {"defect": "Ni on C's site"}, "method": {"name": "r²SCAN supercell at one k-point, searched from several starting structures in PBEsol, corrected for its size, and set against HSE06's band edges", "program": "VASP 6.6.1, with our DFT code for the band edges and the permittivity, and pydefect 0.10.1 for the correction", "known_error": "Twenty-nine levels of Ti to Cu, nearly all in tetrahedral semiconductors, were 0.2 eV from measured ones on average, but both in gaps of over 3.5 eV were 0.8 too high; formation energies were 0.5 eV off for Schottky and Frenkel pairs, nearly all in halides, and a like calculation of neutral oxygen vacancies was 0.8 eV off. This method failed a later check on 3d metals on a host atom's site, though it would have passed without the cases in Ge. It missed 8 of 35 measured levels, and we allowed at most a fifth. With each missed one put at a band edge, it was off by 19% of the gap on average, and a guess of mid-gap by 23%. That leaves out 10 more, which it hadn't been run for. Of the 19 in hosts other than Ge it missed 1, and was off by 10%, against that guess's 24%."}, "notes": ["Charges from +2 to −4 were calculated, in a supercell of 84 atoms whose images lie 10.9 Å apart. There, at one mean-value k-point, away from Γ, VASP relaxed 39 defect structures with PBEsol, and then, with r²SCAN, the best at each charge that the defect held. A relaxation stops, often at its first step in the second functional, once it is predicted to gain under 4 meV more in the first or 8 meV in the second, and that gain is counted. One that runs out of steps may have up to 50 meV left. The size correction (after Kumagai and Oba) uses a static permittivity of 4.9 to 8.8 by axis.", "Only the nearest neighbours are listed, so longer bonds may be left out.", "The remaining notes are on the crystal's structure and ground state.", "The gap in r²SCAN is typically 20 to 30% too narrow, by our tests."], "caution": "Some of these results are doubtful; see the notes after them.", "values": {"stable_charges": null, "transition_levels": null, "formation_energy_with_fermi_level_at_valence_band_top_eV": null, "formation_energy_with_fermi_level_in_mid_gap_eV": null}, "structure": {"cell": {"a": 5.469, "b": 13.925, "c": 4.85}, "sites": [["Si", "8b", 0.0971, 0.2023, 0], ["C", "4a", 0, 0, 0.0489], ["N", "8b", 0.0286, 0.0856, 0.0551], ["N", "8b", 0.1257, 0.2281, 0.6543]], "relaxed_in": "r²SCAN", "starting_structure": "a calculated one from the Materials Project"}, "ground_state": {"method": "r²SCAN", "program": "our DFT code", "energy_above_hull_meV_per_atom": 85, "magnetic_order": "none"}, "notes_on_the_results": {"notes": ["The band edges are HSE06's, by our DFT code, 5.8 eV apart. Aligned by the mean electrostatic potential, HSE06's valence-band top lies 0.60 eV below r²SCAN's, and its conduction-band bottom 0.24 eV above r²SCAN's, whose gap is 4.93 eV with the supercell's settings. Unless it is said below, a deep level stays put while those edges move, so its depth changes by that edge's shift.", "The defect's levels aren't settled, since at a charge of −4 the whole cell rearranged. Started from the same rearrangement, the perfect supercell gains nothing that matters in PBEsol, so the rearrangement is the defect's own, and reaches too far for this cell.", "The study goes on without counting those runs of the defect, so none of the numbers below is settled. As the Fermi level rises through the gap, the defect's charge goes from +1 to 0, then −1, then −2, then −3. (+1/0) lies 1.12 eV above the valence-band top and 4.65 eV below the conduction-band bottom. (0/−1) lies 2.63 eV above the valence-band top and 3.14 eV below the conduction-band bottom. (−1/−2) lies 3.33 eV above the valence-band top and 2.44 eV below the conduction-band bottom. (−2/−3) lies 5.10 eV above the valence-band top and 0.67 eV below the conduction-band bottom.", "At a charge of −2, with two unpaired electrons and 73% of the atoms' spin on one Ni, it has 2 N at 1.67 to 1.77 Å, where C had 2 N at 1.20 Å, and lies 0.6 Å off the site, and one N atom has moved 1.4 Å away from the defect's site. At a charge of −3, with one unpaired electron and 92% of the atoms' spin on one Ni, it has 2 N at 1.83 Å, where C had 2 N at 1.20 Å, and lies 0.8 Å off the site, and 2 N atoms have moved 1.2 Å away from the defect's site. At a charge of −1, with one unpaired electron and 84% of the atoms' spin on one Ni and one N, it has 2 N at 1.64 to 1.70 Å, where C had 2 N at 1.20 Å, and lies 0.5 Å off the site, and one N atom has moved 1.2 Å away from the defect's site. At a charge of 0, it has 2 N at 1.60 Å, where C had 2 N at 1.20 Å, and lies 0.6 Å off the site. At a charge of +1, with three unpaired electrons and 76% of the atoms' spin on one Ni and one N, it has 2 N at 1.67 Å, where C had 2 N at 1.20 Å, and lies 1.1 Å off the site.", "Formation energy, not settled: 4.74 eV with the Fermi level in mid-gap (3.87 eV at the valence-band top and −1.26 eV at the conduction-band bottom), with chemical potentials, counted from the elements at 0 K, of 0.00 eV for Ni and 0.00 eV for C, in equilibrium with elemental C and elemental Ni. By these energies the crystal can't form from N₂ at 1000 K and 1 bar (−1.03 eV for N), so, of the growths that its competing phases allow, the one that needs the least of that gas is taken, whether or not it is the best. Where the energy is below zero, the defect would form until it had moved the Fermi level. These energies put the crystal 82 meV per atom above its competing phases of other formulas, so it is taken as level with them, which narrows the chemical potentials' range or fixes them.", "At a charge of 0 the defect can capture an electron from the conduction-band bottom, which frees 3.14 eV. Its luminescence isn't settled, since its levels aren't, so these numbers are only for information. The atoms then move, by 7.0 amu^½ Å in mass-weighted distance, and give 0.92 eV to phonons, so the emission peaks at 2.22 eV. Of that relaxation, 0.35 eV is the correction for the cell's size, mostly for the ions' polarisation beyond it. The motion and its forces are only those within the cell. By the forces that set off that motion, the phonons' mean energy is 91 meV, and so the Huang–Rhys factor is 10. That makes the band 0.68 eV wide at half its height in the cold, and 0.70 eV at 300 K. The two states' parabolas cross 1.3 eV up, which is the classical barrier to capture without light. Any error in HSE06's gap passes into these energies.", "At a charge of −4 at least one starting structure didn't settle, or rearranged the whole cell, and is left out. Where Ni has a partly filled d or f shell, its levels are less sure, since r²SCAN misplaces such a shell. The spin isn't settled, since with two unpaired electrons the charge of 0 lies only about 0.03 eV higher than with none.", "These further numbers aren't settled. Another state at a charge of −4 isn't counted, since the whole cell rearranged. If it is counted, then by r²SCAN's own states, at +2, +1, 0, −1, −2, −3 and −4, the uncounted state at a charge of −4 misses being stable by 0.37 eV.", "No functional gave this defect settled charges or levels, so there are none to compare.", "Across a series of dopants on C's site in this crystal, r²SCAN, HSE06 and DD-RSH-CAM only partly agree on the trend of the levels that all three give as values. Among 9 dopants, 21 pairs of those levels have the same charges and lie at least 5% of the gap apart in some functional, and all three put 16 of these pairs in the same order. That leaves out any level that one of them doesn't settle, on which they may agree less. On whether a dopant can turn positive, negative, both or neither anywhere in the gap, they agree for 4 of the 6 whose stable charges all three give."]}, "run_times": {"this_property": ["Our DFT code, r²SCAN single point (14 atoms, 75 k-points): 8 s on 4 vCPUs (AMD EPYC).", "Our DFT code, HSE06 single point with band energies (14 atoms, 36 k-points, bands at 5 k-points): 26 s on 16 vCPUs (AMD EPYC).", "Our DFT code, r²SCAN single point with band energies (14 atoms, 144 k-points, bands at 4 k-points): 12 s on 4 vCPUs (AMD EPYC).", "Our DFT code, r²SCAN DFPT Γ-point phonons, permittivity and Born charges with their ground state (14 atoms, 75 k-points, further k-points of its own for the field's response): 12 s on 16 vCPUs (AMD EPYC).", "pydefect, finite-size charge corrections, 45 runs: 1 to 4 s each on 4 vCPUs (AMD EPYC), summing to 1.7 min.", "Its runs, timed or not, include those on the perfect crystal, and any on an element, but not those behind its hull of competing phases."]}}